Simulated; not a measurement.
{"formula": "Ba3P6O6N8", "space_group": "P-3", "property": "orbital make-up of the electronic states", "method": {"name": "r²SCAN, with Löwdin's projections of the states", "program": "our DFT code", "known_error": "In our tests on 61 crystals, our DFT code and VASP agreed within 0.05 eV on a centre and 1 point on a share nine times in ten, but another choice of orbitals often changes a share by 10 to 60% of itself, and typically moves a centre by 0.1 eV, or by 0.3 for an early metal's d and 0.7 for a metal's p."}, "notes": ["Our DFT code projects the states on free atoms' orbitals, made orthogonal by Löwdin's method, and our own script averages over energy, so counts and shares are approximate.", "A shell's centre is the mean energy of the middle 80% of its filled states, over all its element's atoms, and its marks are the means around their 10% and 90% points. Its count includes its share of the bonds, so a formally empty shell has one too.", "What a shell has below the lowest energy that is counted, as in the 2s bands of N, O and F, is left out, so its count can be short.", "Energies are from the valence-band top, and states are counted down to −12 eV, or −17 for Ba 5p. A shell may have gaps between its marks, so its centre is a mean and needn't be a level. Weight in a distant band can pull a mark far out, and the centre too.", "The shares of the highest filled and the lowest empty state are means over any states that are degenerate with them. Those within 0.3 eV can differ, since a flatter band nearby can outweigh that state.", "The rest of the states lies in shells that aren't named, such as most elements' outer s, or in no orbital, as between the atoms. Most metals' empty p shells aren't projected on, so their neighbours' counts and shares take in part of that weight.", "The empty d shell of Ba is projected on for the shares, and not for the counts.", "The d shell of Ba is wide enough to take in part of the neighbours' states, so its weight in the filled states can be too high.", "These states are calculated without spin–orbit coupling, which would split Ba 5p.", "The remaining notes are on the crystal's structure and ground state.", "The gap in r²SCAN is typically 20 to 30% too narrow, by our tests."], "structure": {"cell": {"a": 7.419, "c": 6.335}, "sites": [["Ba", "1a", 0, 0, 0], ["Ba", "2d", "1/3", "2/3", 0.1145], ["P", "6g", 0.1764, 0.4001, 0.6027], ["O", "6g", 0.0773, 0.368, 0.8211], ["N", "2d", "1/3", "2/3", 0.5724], ["N", "6g", 0.023, 0.3283, 0.4019]], "relaxed_in": "r²SCAN", "starting_structure": "a measured one from the Crystallography Open Database"}, "values": {"filled_shells": {"Ba 5p": {"electrons_per_atom": 6.0, "centre_eV": -11.38, "lower_mark_eV": -11.6, "upper_mark_eV": -10.1}, "P 3p": {"electrons_per_atom": 1.4, "centre_eV": -6.69, "lower_mark_eV": -9.9, "upper_mark_eV": -3.2}, "O 2p": {"electrons_per_atom": 5.1, "centre_eV": -3.61, "lower_mark_eV": -6.5, "upper_mark_eV": -1.6}, "N 2p": {"electrons_per_atom": 4.4, "centre_eV": -3.67, "lower_mark_eV": -9.1, "upper_mark_eV": -0.9}}, "shares_within_0.3_eV_of_the_valence_band_top_percent": {"N 2p": 92, "O 2p": 3, "P 3p": 1, "Ba 5d": 1, "the rest": 3}, "shares_within_0.3_eV_of_the_conduction_band_bottom_percent": {"Ba 5d": 59, "P 3p": 14, "N 2p": 6, "O 2p": 3, "the rest": 18}, "shares_of_the_highest_filled_state_percent": {"N 2p": 94, "O 2p": 2, "P 3p": 1, "the rest": 3}, "shares_of_the_lowest_empty_state_percent": {"Ba 5d": 57, "P 3p": 20, "N 2p": 5, "O 2p": 2, "the rest": 15}}, "ground_state": {"method": "r²SCAN", "program": "our DFT code", "energy_above_hull_meV_per_atom": 0, "magnetic_order": "none"}, "notes_on_the_results": {"notes": ["The highest energy at which Ba 5p holds most of the states is −11.01 eV, with no empty range between that and the next filled states."]}, "run_times": {"this_property": ["Our DFT code, r²SCAN single point with density of states, 2 runs (23 atoms, 4×4×4 k-mesh, 9×9×9 k-mesh for the density of states): 34 to 35 s each on 16 vCPUs (AMD EPYC).", "Of these, the runs added for the analysis of the shells used 9.1 vCPU-minutes.", "Of these, the runs added for the analysis of the band edges used 9.3 vCPU-minutes."]}}